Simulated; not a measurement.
{"formula": "C4H14N2O6P2Zn2", "space_group": "P2_1/c", "property": "refractive index and optical absorption", "method": {"name": "r²SCAN+rVV10 by independent particles, moved to HSE06's gap, without excitons, local fields, phonons or spin–orbit coupling", "program": "dft", "known_error": "In our tests on 54 crystals with direct gaps over 1.2 eV, it missed the refractive index measured below the gap by 3% on average, while Abbe numbers were about a quarter too high, and absorption near the edge was often only half the measured."}, "notes": ["The onsets share the error of HSE06's gap. In our tests on 19 crystals other than halides to which it gave over 6 eV, HSE06 missed the measured gap, mostly an edge of absorption, by 0.65 eV on average, and was usually too narrow.", "Coordinates of k are in the reciprocal axes of the conventional cell.", "The remaining notes are on the crystal's structure and ground state.", "The gap in r²SCAN+rVV10 is typically 20 to 30% too narrow, by our tests."], "caution": "The crystal's structure or ground state is in some doubt; see the notes after the results.", "structure": {"cell": {"a": 8.289, "b": 8.046, "c": 7.929, "beta": 94.73}, "sites": [["N", "4e", 0.2113, 0.1457, 0.4383], ["H", "4e", 0.1434, 0.2515, 0.4301], ["H", "4e", 0.2077, 0.1064, 0.5606], ["H", "4e", 0.3497, 0.6587, 0.3679], ["H", "4e", 0.372, 0.2415, 0.2749], ["H", "4e", 0.3864, 0.5918, 0.1105], ["H", "4e", 0.4224, 0.2103, 0.9892], ["H", "4e", 0.4588, 0.5445, 0.8129], ["Zn", "4e", 0.1014, 0.5264, 0.7868], ["C", "4e", 0.3786, 0.1904, 0.4027], ["C", "4e", 0.4944, 0.0437, 0.4146], ["P", "4e", 0.1973, 0.6146, 0.419], ["O", "4e", 0.0945, 0.7286, 0.9213], ["O", "4e", 0.1282, 0.0121, 0.7873], ["O", "4e", 0.2301, 0.5375, 0.5938]], "relaxed_in": "r²SCAN+rVV10", "starting_structure": "a measured one from the Crystallography Open Database"}, "values": {"refractive_index_at_long_wavelengths": 1.62, "electronic_permittivity": 2.62, "refractive_index_at_589_nm": 1.63, "birefringence_at_long_wavelengths": 0.009, "birefringence_at_589_nm": 0.009, "abbe_number": 69, "onset_of_direct_absorption_at_1_per_μm_eV": 7.35, "onset_above_band_gap_eV": 0.28, "onset_of_direct_absorption_at_10_per_μm_eV": 7.72, "direct_absorption_at_589_nm_per_μm": 0, "efficiency_of_an_ideal_solar_cell_0.5_μm_thick_by_direct_absorption_percent": 0.0}, "ground_state": {"method": "r²SCAN+rVV10", "program": "dft", "energy_above_hull_meV_per_atom": 63, "magnetic_order": "none"}, "notes_on_the_results": {"notes": ["Every transition is moved up by 1.35 eV, which makes the least direct gap 7.07 eV, as in HSE06. That is also its band gap.", "The transition across r²SCAN+rVV10's least direct gap, at the zone-boundary point k = (0.5, 0, 0), is forbidden or nearly so: its Kane energy 2|p|²/m is under 0.01 eV. The first transition at that point whose mean Kane energy is 1 eV or more lies 0.68 eV higher.", "Some polarisation reaches 1 per μm at 7.31 eV, and at 7.47 eV all of them do, a spread of 0.16 eV. The first polarisation lies at 24° from c and the last along b, 90° apart.", "Up to 14 eV, the mean ε₂, smoothed, has a peak of 3.8 at 13.6 eV.", "The remaining notes are on the crystal's structure and ground state.", "Its volume ends 6% smaller than in the measured structure from which it began."]}, "run_times": {"this_property": ["HSE06 single point with band energies (60 atoms, 12 k-points, bands at 6 k-points): 39 s on 16 vCPUs (AMD EPYC).", "r²SCAN+rVV10 single point with independent-particle optics, 2 runs (60 atoms, 36 k-points): 21 s (1 k-point for the optics, 100 empty bands) and 9.9 min (143 empty bands) on 16 vCPUs (AMD EPYC).", "Together these used 2.9 vCPU-hours."]}}